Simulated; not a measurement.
{"title": "Dissociative adsorption, on bare Ag(111): TiCl₄ dissociates at its bond to Cl", "sort": "dissociative adsorption", "process": "Steps of this sort occur in chemical vapour and atomic layer deposition. These molecules and this surface are one of many combinations that were calculated for comparison, and need not be a working process.", "equation": "TiCl₄ → TiCl₃* + Cl*", "notation": "A star marks what is bound to the surface.", "surface": "bare Ag(111)", "molecules": ["TiCl₄, titanium tetrachloride"], "series": [{"series": "on several surfaces: TiCl₄ dissociates at its bond to Cl", "what_changes": "the surface", "here": "bare Ag(111)"}, {"series": "on bare Ag(111): TiL₄ dissociates at its bond to L", "what_changes": "the ligand L", "here": "Cl"}], "method": {"slab": "The slab was cut from the bulk crystal, with 4 atomic layers. The lowest 2 are held at the bulk's places. The cell has r²SCAN+rVV10's own lattice constants. For this record DFT relaxed all but the 32 held atoms of the slab's 64 (Ag₆₄), in a periodic cell of 11.53 by 11.53 Å at 120° (1.15 nm²) that is 25 Å high.", "dft": "Plane-wave PAW DFT in our DFT code, with a cutoff of 510 eV (around which the plane waves fade out), a 4×4 mesh of k-points shifted from Γ by 0.5 and 0.5 of a step, Gaussian smearing of 0.2 eV and a dipole correction. Each gas is one molecule in a box, at the same cutoff. Structures were converged on r²SCAN+rVV10's own forces, to 0.03 eV/Å unless a doubt says otherwise, by our optimiser, in which a learned potential only chooses the next point. Each energy is then a single point with a search for lower electronic states, magnetic ones included. The values in rev-vdW-DF2 and RPBE are such single points on r²SCAN+rVV10's structures, and not those methods' own minima or saddles. RPBE has no dispersion term, so can put a state that dispersion binds, as it does a large adsorbed molecule, far too high.", "search": "Paths were searched with the potential PET-MAD (PET-MAD-S 1.6, learned from r²SCAN without spin), with D3(BJ) added. From 6 choices of reacting atoms it relaxed 224 poses with the bonds half made, tried to climb from 32 of them to saddles, and drove the bonds from 20 other starts, and found 50 paths, repeats included. The choices were of these sorts: over one Ag atom; with the molecule's Ti brought to an Ag atom bonded to nine Ag, and its Cl to an Ag atom bonded to nine Ag; with only the ligand brought to an Ag atom bonded to nine Ag. A second learned potential made 164 further searches for saddles and relaxed 200 poses of the adsorbed gas. 8 of the lowest paths were then tried in DFT. The record gives one that runs downhill from the gas if there is one, and otherwise the lowest, preferring those without side reactions. Each saddle has a negative curvature in DFT, and was followed down on both sides. A lower path, or another reaction altogether, may exist. Any barrier between the gas and the path's start wasn't searched for in DFT.", "zero_point_terms": "They are harmonic, from the vibrations of 6 atoms at and around the reacting bonds, with all the others held. Each is for r²SCAN+rVV10's own states, and needn't suit a method whose value is between others.", "warnings": "The optimiser's points go through the program's interface for dynamics, which can warn of a trajectory's energy whenever the search jumps to an unrelated structure. A real change of electronic state at a given structure shows against its single point, and is then listed as a doubt."}, "known_errors": ["This sort of step missed our check against measurements. Against 10 barriers from the gas to the dissociation of H₂, CH₄ and NH₃ on elemental metals, derived from experiments, r²SCAN+rVV10 was off by 0.34 eV on average (55% of their mean size), and too low in 9. Of 24 differences over 0.3 eV between those cases, r²SCAN+rVV10 had the right sign in 24, and was off by 0.26 eV (35%) on average. Most of the references are for a rigid face, where ours relaxes. That of H₂ on Ru is on the way in from the gas, where ours is a later saddle. No precursor was checked.", "In 97 random steps of this kind, searched with one potential, a second search with twice the tries found a path more than 0.1 eV lower, or one with no barrier, in 16, where barriers averaged 0.9 eV. Three slower ones hadn't ended, and neither search can find a mechanism that wasn't among its routes.", "On our structures, mostly of non-metals, VASP's single points repeated 133 of r²SCAN+rVV10's barriers to 0.008 eV on average (1% of their mean size), and 159 reaction energies to 0.012 eV (1%). A finer k-mesh moved such values by under 0.01 eV on average (under 1%), and by 0.17 eV at most.", "Energies are electronic ones, extrapolated to no smearing, with no zero-point, thermal or entropy terms and no spin–orbit coupling. They hold for this slab and coverage, and the slab's size wasn't varied for this case."], "doubts": ["Some of these results are doubtful; see the notes after them."], "reacting_bonds": {"site_and_mechanism": "with only the ligand brought to an Ag atom bonded to nine Ag", "bonds_to_break": ["Ti65–Cl66"], "pairs_that_the_search_drew_together": ["Cl66–Ag53"]}, "outcome": "One saddle was found on the path.", "values": [{"quantity": "barrier", "definition": "The energy of the saddle less that of the adsorbed complex. The path itself starts 0.12 eV above the latter, and no barrier between those two was calculated.", "eV": {"r²SCAN+rVV10": 0.4, "rev-vdW-DF2": 0.46, "RPBE": 0.79}, "agreement": "The slab's 2 methods with dispersion span 0.06 eV, or 15% of r²SCAN+rVV10's value.", "zero_point_term_to_add_eV": {"r²SCAN+rVV10": 0.0}}, {"quantity": "saddle's energy from the gas", "definition": "The energy of the saddle less that of the reactants apart. It's negative where the saddle lies below the gas's level.", "eV": {"r²SCAN+rVV10": -0.49, "rev-vdW-DF2": -0.02, "RPBE": 1.32}, "agreement": "The slab's 2 methods with dispersion agree on the sign, and span 0.47 eV, or 96% of r²SCAN+rVV10's value. RPBE, without dispersion, has the opposite sign to r²SCAN+rVV10.", "zero_point_term_to_add_eV": {"r²SCAN+rVV10": -0.02}}, {"quantity": "reverse barrier", "definition": "The energy of the saddle less that of the path's end.", "eV": {"r²SCAN+rVV10": 0.09, "rev-vdW-DF2": 0.1, "RPBE": 0.14}, "agreement": "The slab's 2 methods with dispersion span 0.01 eV.", "zero_point_term_to_add_eV": {"r²SCAN+rVV10": 0.0}}, {"quantity": "largest rise", "definition": "Each method's own largest rise from one state to a later one, between the reactants and the products, among the states that it calculated. In r²SCAN+rVV10 it's from the adsorbed complex to the saddle.", "eV": {"r²SCAN+rVV10": 0.4, "rev-vdW-DF2": 0.46, "RPBE": 1.32}, "agreement": "The slab's 2 methods with dispersion span 0.06 eV, or 15% of r²SCAN+rVV10's value.", "zero_point_term_to_add_eV": {"r²SCAN+rVV10": 0.0}}, {"quantity": "adsorption energy", "definition": "The energy of the adsorbed complex less that of the reactants apart. It's negative where the gas binds, before it reacts. Only places near the reacting sites were searched.", "eV": {"r²SCAN+rVV10": -0.89, "rev-vdW-DF2": -0.48, "RPBE": 0.53}, "agreement": "The slab's 2 methods with dispersion agree on the sign, and span 0.41 eV, or 46% of r²SCAN+rVV10's value. RPBE, without dispersion, has the opposite sign to r²SCAN+rVV10.", "zero_point_term_to_add_eV": {"r²SCAN+rVV10": -0.01}}, {"quantity": "reaction energy", "definition": "The energy of the path's end less that of the reactants apart. It's negative where the step releases energy. The product is the minimum in which this path ends, and may not be the lowest.", "eV": {"r²SCAN+rVV10": -0.57, "rev-vdW-DF2": -0.12, "RPBE": 1.18}, "agreement": "The slab's 2 methods with dispersion agree on the sign, and span 0.45 eV, or 79% of r²SCAN+rVV10's value. RPBE, without dispersion, has the opposite sign to r²SCAN+rVV10.", "zero_point_term_to_add_eV": {"r²SCAN+rVV10": -0.01}}], "rate_constants": {"about": "log₁₀ of rates in s⁻¹ over one saddle at one site, by harmonic transition-state theory. Each takes its method's energies, and r²SCAN+rVV10's quantum vibrations of the atoms that the zero-point terms cover, with those under 50 cm⁻¹ raised to that. The spread is that of the methods with dispersion. It isn't the whole error, since tunnelling, other paths, anharmonic motion and the other atoms' entropy are left out. None is given where a barrier is too low for the theory, or from a molecule that the method binds by under 3kT. They haven't been checked against measurements, and aren't rates of growth or etching.", "tables": [{"of": "From the gas over the saddle. It's for a free site and an ideal gas at 1 Torr, and holds while adsorbed molecules mostly desorb again. None is given where they would mostly fill the site.", "rates": [{"celsius": 100, "log10_per_second": {"r²SCAN+rVV10": null, "rev-vdW-DF2": 1.1, "RPBE": -17.0}}, {"celsius": 200, "log10_per_second": {"r²SCAN+rVV10": null, "rev-vdW-DF2": 1.2, "RPBE": -13.0}}, {"celsius": 300, "log10_per_second": {"r²SCAN+rVV10": null, "rev-vdW-DF2": 1.4, "RPBE": -10.4}}, {"celsius": 400, "log10_per_second": {"r²SCAN+rVV10": null, "rev-vdW-DF2": 1.5, "RPBE": -8.6}}]}, {"of": "From the adsorbed complex over the saddle. The molecule can desorb instead, so this doesn't rank gases by how readily they react.", "rates": [{"celsius": 100, "log10_per_second": {"r²SCAN+rVV10": 6.6, "rev-vdW-DF2": 5.9, "RPBE": null}, "spread_in_decades": 0.7}, {"celsius": 200, "log10_per_second": {"r²SCAN+rVV10": 7.8, "rev-vdW-DF2": 7.2, "RPBE": null}, "spread_in_decades": 0.6}, {"celsius": 300, "log10_per_second": {"r²SCAN+rVV10": 8.5, "rev-vdW-DF2": 8.0, "RPBE": null}, "spread_in_decades": 0.5}, {"celsius": 400, "log10_per_second": {"r²SCAN+rVV10": 9.0, "rev-vdW-DF2": 8.6, "RPBE": null}, "spread_in_decades": 0.4}]}, {"of": "Backwards from the path's end over the saddle.", "rates": [{"celsius": 100, "log10_per_second": {"r²SCAN+rVV10": 10.9, "rev-vdW-DF2": 10.7, "RPBE": 10.2}, "spread_in_decades": 0.2}, {"celsius": 200, "log10_per_second": {"r²SCAN+rVV10": 11.1, "rev-vdW-DF2": 11.0, "RPBE": 10.6}, "spread_in_decades": 0.1}, {"celsius": 300, "log10_per_second": {"r²SCAN+rVV10": 11.3, "rev-vdW-DF2": 11.2, "RPBE": 10.8}, "spread_in_decades": 0.1}, {"celsius": 400, "log10_per_second": {"r²SCAN+rVV10": 11.4, "rev-vdW-DF2": 11.3, "RPBE": 11.0}, "spread_in_decades": 0.1}]}]}, "notes": ["A separate search over sites and conformers found no product of this equation alone that lies more than 0.05 eV below this path's."], "states": {"about": "All of these are r²SCAN+rVV10's, unless a key names another method. An atom's number is its place in the cell, and a bonded neighbour is any atom within about 1.3 times the sum of the covalent radii, which at a saddle can be a mere contact. Energies count from the surface before the step, with any arriving gas far away. An imaginary wavenumber is from DFT's curvature along a direction that the optimiser's model gave, so its size is a lower limit. Atoms' moments are Hirshfeld's. Where a molecule has no bound empty level, its LUMO is a state of its box. A d band's centre is taken from 10 eV below the Fermi level to 5 eV above. The dipole is the whole cell's, and is positive where its positive end is on top.", "in_order": [{"state": "the surface before the step", "is": "a minimum", "bonded_neighbours_Å": {"Ag53": "9 Ag at 2.87 to 2.88"}, "bader_charges_e": {"Ag53": -0.02}, "work_function_eV": 4.51, "d_band_centres_from_the_fermi_level_eV": {"Ag53": -4.42}, "dipole_e_Å": 0.0}, {"state": "the arriving gas", "is": "a molecule of TiCl₄", "lengths_Å": {"Ti65–Cl66": 2.17}, "bonded_neighbours_Å": {"Ti65": "Cl69 2.17, Cl67 2.17, Cl68 2.17, Cl66 2.17", "Cl66": "Ti65 2.17"}, "bader_charges_e": {"Ti65": 2.03, "Cl66": -0.51}, "homo_lumo_gap_eV": {"r²SCAN+rVV10": 4.07}}, {"state": "the adsorbed complex", "is": "a minimum off the path, the lowest that was found with the gas whole, which may lie at another site", "energy_eV": -0.89, "lengths_Å": {"Ti65–Cl66": 2.26, "Cl69–Ag51": 2.76, "Cl67–Ag52": 2.78}, "bonded_neighbours_Å": {"Ag51": "Cl69 2.76, 9 Ag at 2.86 to 2.91", "Ag52": "Cl67 2.78, 9 Ag at 2.87 to 2.91", "Ti65": "Cl68 2.19, Cl66 2.26, Cl67 2.26, Cl69 2.27", "Cl66": "Ti65 2.26, Ag56 2.78", "Cl67": "Ti65 2.26, Ag52 2.78", "Cl69": "Ti65 2.27, Ag51 2.76"}, "bader_charges_e": {"Ag51": 0.07, "Ag52": 0.07, "Ti65": 1.89, "Cl66": -0.61, "Cl67": -0.61, "Cl69": -0.61, "sum over the atoms from the gas": -0.51}, "moments_muB": {"cell": 0.68, "Ag51": 0.0, "Ag52": 0.0, "Ti65": 0.62, "Cl66": 0.01, "Cl67": 0.01, "Cl69": 0.02}, "work_function_eV": 4.98, "dipole_e_Å": -0.28, "other_bonds_since_the_reactants": "Ag51–Cl69, Ag52–Cl67 and Ag56–Cl66 formed"}, {"state": "the path's start", "is": "a minimum", "energy_eV": -0.77, "lengths_Å": {"Ti65–Cl66": 2.36, "Cl66–Ag53": 2.83}, "other_bonds_since_the_reactants": "Ag56–Cl69, Ag57–Ti65, Ag58–Cl66, Ag60–Cl68 and Ag61–Cl68 formed"}, {"state": "the saddle", "is": "a saddle", "energy_eV": -0.49, "lengths_Å": {"Ti65–Cl66": 3.22, "Cl66–Ag53": 2.62}, "imaginary_wavenumber_per_cm": 85, "bonded_neighbours_Å": {"Ag53": "Cl66 2.62, 9 Ag at 2.81 to 3.00", "Ti65": "Cl67 2.20, Cl68 2.23, Cl69 2.23, Ag57 2.64", "Cl66": "Ag53 2.62, Ag58 2.64, Ag54 2.79"}, "bader_charges_e": {"Ag53": 0.13, "Ti65": 1.8, "Cl66": -0.59, "sum over the atoms from the gas": -0.51}, "work_function_eV": 5.03, "dipole_e_Å": -0.32, "other_bonds_since_the_reactants": "Ag54–Cl66, Ag57–Ti65 and Ag58–Cl66 formed"}, {"state": "the path's end", "is": "a minimum", "energy_eV": -0.57, "lengths_Å": {"Ti65–Cl66": 4.21, "Cl66–Ag53": 2.65}, "bonded_neighbours_Å": {"Ag53": "Cl66 2.65, 9 Ag at 2.84 to 3.01", "Ti65": "Cl67 2.19, Cl69 2.21, Cl68 2.22, Ag57 2.70, Ag60 3.12, Ag56 3.27", "Cl66": "Ag54 2.59, Ag53 2.65, Ag58 2.65"}, "bader_charges_e": {"Ag53": 0.14, "Ti65": 1.77, "Cl66": -0.56, "sum over the atoms from the gas": -0.49}, "work_function_eV": 4.97, "dipole_e_Å": -0.28, "other_bonds_since_the_reactants": "Ag54–Cl66, Ag56–Ti65, Ag57–Ti65, Ag58–Cl66 and Ag60–Ti65 formed"}]}, "structures": {"about": "Positions in Å of the reacting groups and the atoms that hold them, with the vacuum along +z. The slab is periodic in its plane, so two bonded atoms may be printed a cell apart. The minima and saddles are r²SCAN+rVV10's.", "the path's start": "Ag53 2.85 6.66 13.06; Ag54 1.40 9.18 13.03; Ag56 4.32 4.17 13.12; Ag57 5.76 6.66 12.83; Ag58 4.30 9.18 13.06; Ag60 7.20 4.14 13.06; Ag61 8.67 6.67 13.06; Ti65 5.74 6.64 15.45; Cl66 3.70 7.82 15.51; Cl67 6.86 8.58 15.94; Cl68 7.79 5.46 15.50; Cl69 4.62 4.69 15.90", "the saddle": "Ag53 2.86 6.60 13.03; Ag54 1.40 9.18 13.08; Ag56 4.32 4.15 13.08; Ag57 5.78 6.67 12.93; Ag58 4.37 9.20 13.06; Ag60 7.20 4.17 13.08; Ag61 8.65 6.68 13.05; Ti65 5.58 6.26 15.53; Cl66 3.03 8.18 15.11; Cl67 6.19 8.13 16.50; Cl68 7.33 4.92 15.86; Cl69 3.87 4.89 15.98", "the path's end": "Ag53 2.88 6.62 13.07; Ag54 1.35 9.20 13.05; Ag56 4.33 4.16 13.09; Ag57 5.80 6.63 12.98; Ag58 4.37 9.18 13.07; Ag60 7.21 4.16 13.06; Ag61 8.64 6.67 13.06; Ti65 5.96 5.66 15.49; Cl66 2.78 8.39 15.04; Cl67 6.30 7.63 16.39; Cl68 7.64 4.29 15.94; Cl69 4.03 4.72 16.00"}, "notes_on_the_results": {"doubts": ["The single point of the saddle has a force of 0.09 eV/Å, where the run that made its structure had 0.01."]}, "run_times": ["search for the step's paths with the learned potential PET-MAD and D3(BJ) (69 atoms): 2,498 s on 16 vCPUs (AMD EPYC).", "first guesses at the step's saddles with the learned potential PET-MAD and D3(BJ) (69 atoms): 209 s on 16 vCPUs (Intel Xeon).", "searches for saddles and their ends with a learned potential, and not DFT, 3 runs (69 atoms): 24 to 143 s each on one shared H100.", "turning groups about their bonds, with no energies: 2 s on 4 vCPUs (AMD EPYC).", "relaxations with a learned potential, and not DFT, 2 runs (69 atoms): 10 to 22 s each on one shared H100.", "checks of the proposed structures with the learned potential PET-MAD and D3(BJ), 2 runs (69 atoms): 14 to 59 s each on 8 vCPUs (Intel Xeon).", "r²SCAN+rVV10 relaxation in our DFT code, with the learned potential PET-MAD choosing the steps, 9 runs (64 to 69 atoms): 138 to 573 s each on 16 vCPUs (AMD EPYC, Intel Xeon).", "r²SCAN+rVV10 single point in our DFT code, with a search for lower electronic states, 12 runs (64 to 69 atoms): 786 to 5,177 s each on 16 vCPUs (AMD EPYC, AMD EPYC 9755, Intel Xeon).", "r²SCAN+rVV10 relaxation of a molecule in our DFT code, with the learned potential PET-MAD choosing the steps (5 atoms): 15 s on 8 vCPUs (AMD EPYC).", "r²SCAN+rVV10 single point of a molecule in our DFT code, with a search for lower electronic states (5 atoms): 28 s on 8 vCPUs (AMD EPYC).", "r²SCAN+rVV10 search for saddles and their ends in our DFT code, with the learned potential PET-MAD choosing the steps (69 atoms): 4,869 s on 16 vCPUs (AMD EPYC).", "r²SCAN+rVV10 relaxation in our DFT code, with the learned potential PET-MAD choosing the steps, 2 runs (69 atoms): 832 to 907 s each on 32 vCPUs (AMD EPYC).", "r²SCAN+rVV10 single point in our DFT code, with a search for lower electronic states, 2 runs (69 atoms): 561 to 739 s each on 32 vCPUs (AMD EPYC).", "search for the lowest product with the learned potential PET-MAD and D3(BJ) (69 atoms): 344 s on 16 vCPUs (AMD EPYC).", "rev-vdW-DF2 single point of a molecule in our DFT code, with a search for lower electronic states (5 atoms): 15 s on 8 vCPUs (AMD EPYC).", "RPBE single point of a molecule in our DFT code, with a search for lower electronic states (5 atoms): 8 s on 8 vCPUs (AMD EPYC).", "rev-vdW-DF2 single point in our DFT code, with a search for lower electronic states (64 atoms): 1,574 s on 16 vCPUs (Intel Xeon).", "RPBE single point in our DFT code, with a search for lower electronic states (64 atoms): 265 s on 16 vCPUs (AMD EPYC).", "rev-vdW-DF2 single points on 3 structures in our DFT code, with a search for lower electronic states (69 atoms): 614 s on 32 vCPUs (AMD EPYC).", "RPBE single points on 3 structures in our DFT code, with a search for lower electronic states (69 atoms): 780 s on 32 vCPUs (AMD EPYC).", "r²SCAN+rVV10 force constants by finite differences in our DFT code (69 atoms): 2,252 s on 32 vCPUs (AMD EPYC).", "r²SCAN+rVV10 force constants by finite differences in our DFT code, 3 runs (64 to 69 atoms): 374 to 2,449 s each on 16 vCPUs (Intel Xeon).", "r²SCAN+rVV10 force constants by finite differences in our DFT code (5 atoms): 82 s on 8 vCPUs (AMD EPYC)."]}